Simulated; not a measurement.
{"step": "CH3OH* → CH3O* + H*", "face": "Mo₅Si₃(110)", "about": "Part of a network of reactions for the thermal atomic layer deposition of Mo5Si3 on itself. The slab was cut from the crystal at rev-vdW-DF2's lattice (a = 9.661, c = 4.905 Å), and is 6.8 Å thick, with its lowest 39% of atoms held and Si outermost. In rev-vdW-DF2 it had the lowest surface energy of 18 endings of 3 low-index faces that aren't polar, each in its smallest cell, at chemical potentials midway between those of the film's equilibria with its two neighbouring solids. In rev-vdW-DF2's tests of this slab with Cl, CO and an adatom, a finer k-mesh than the energies' moved an energy of adsorption by up to 0.01 eV (0.7%), a wider cell (where the site was the same) by 0.010 eV (0.5%), and more held layers by 0.11 eV (5.8%), where the percentages are of those energies' mean size.", "method": "Plane-wave PAW DFT in our DFT code. rev-vdW-DF2 made the structures and vibrations, from starts that learned potentials proposed, and r²SCAN+rVV10, optB88-vdW and RPBE are single points on those structures. optB88-vdW is close kin to rev-vdW-DF2, so their agreement shows little, and RPBE has no dispersion, so it binds large fragments too weakly. A star marks what is adsorbed. Each fragment is alone in its cell on a clean face, where a film that grows is crowded and rough. Energies are electronic, with no zero-point energy unless they say so. The slab is Mo30Si24, with its lowest 21 atoms held, in a cell of 1.01 nm² by 25 Å, with a dipole correction. Its k-mesh is 2×2 shifted for structures and 3×3 for energies, which are extrapolated from a Gaussian smearing of 0.2 eV. Each energy had a search for lower electronic states. rev-vdW-DF2's also tested for a magnet, and the other methods have spin only where it found one. Wavenumbers are with the slab held still, so by the reduced mass the stretch of a bond to one of its atoms is too low, by up to about half where that atom is much the lighter. Reactants and products are each at their lowest found, and apart, from runs that aren't among those timed here. Free molecules and solids were relaxed in rev-vdW-DF2 too, in cells and meshes of their own, and each method has one cutoff for them and the slab. Atoms count as bonded within 1.22 times the sum of their covalent radii plus 0.1 Å, and hollows of different stacking aren't told apart.", "search": "The learned potential PET-MAD began 18 scans and 40 guesses with the bonds half made, and refined the lowest, which it also tried at 24 other places. Another learned potential climbed from 32 copies of the lowest tops. DFT tried 3 of the lowest paths, and a lower one may exist. Moves between sites and conformers are taken to be faster than the step. One calculator jumped between all these structures, which is the likely cause of any warning on its trajectory's energy.", "known_errors": ["Against 15 barriers of small molecules on Ru, Rh, Ir and NiAl, derived from measurements (three are those of functionals that match molecular beams, one of them RPBE), the mean absolute error was 0.41 eV (46% of the mean size) in rev-vdW-DF2, 0.50 (55%) in r²SCAN+rVV10, 0.35 (39%) in optB88-vdW and 0.16 (18%) in RPBE. On average rev-vdW-DF2 put the 7 from the gas 0.56 eV (77%) too low, the 5 splittings on the surface 0.29 eV (31%) too low and the 3 recombinations 0.28 eV (22%) too high. In rev-vdW-DF2, 29 differences between them of over 0.2 eV (0.87 on average) were 58% off, and 86% had the right sign. So rev-vdW-DF2 missed our pass mark (0.2 eV and 25%, with differences under 50% off and 85% right in sign). RPBE met it. Trends between faces are barely tested. No measured case had a halogen, a precursor or a large ligand, or was on Mo or a silicide.", "A random 162 steps were searched again on PET-MAD alone, about three times as hard and from another seed. In rev-vdW-DF2 its top was over 0.1 eV lower (about 14% of a typical barrier) in 24, and that much higher in 11. Only 10 of the lower ones were converged saddles that lead to the products, and those were at most 0.5 eV lower.", "As a test of the program alone, VASP made r²SCAN+rVV10 single points on the same structures for 1099 steps of smaller fragments without spin. Its barriers differed from our DFT code's by a mean 0.004 eV (0.6% of their mean size), and by at most 0.03."], "outcome": "The top is a saddle that was converged on DFT's forces, with a negative curvature along its mode. DFT relaxations from its two sides gave the structures before and after it. Those could stop at 0.05 eV/Å, so either may be a shelf and no true minimum.", "top_above_the_reactants_eV": {"rev-vdW-DF2": 0.41, "r²SCAN+rVV10": 0.49, "optB88-vdW": 0.42, "RPBE": 0.52, "range": "0.11 eV, 24% of their mean size (0.08 eV without RPBE)"}, "top_above_the_free_molecule_eV": {"rev-vdW-DF2": -0.23, "r²SCAN+rVV10": -0.28, "optB88-vdW": -0.25, "RPBE": 0.58, "range": "0.86 eV, 257% of their mean size (0.05 eV without RPBE)", "signs": "differ, but only by RPBE's"}, "reaction_energy_eV": {"rev-vdW-DF2": -1.18, "r²SCAN+rVV10": -1.17, "optB88-vdW": -1.21, "RPBE": -1.09, "range": "0.12 eV, 10% of their mean size (0.04 eV without RPBE)", "signs": "agree"}, "rates": {"about": "By transition-state theory, at kT/h over the highest in free energy of the top and the two sides, with no tunnelling, diffusion or count of equivalent paths. Where two fragments meet, a constant is per site, and is to be multiplied by both coverages. The adsorbate's atoms vibrate harmonically on a rigid slab, with imaginary modes and those under 50 cm⁻¹ raised to that, which understates the entropy of what is loosely bound.", "°C": [200, 300, 400], "forward": {"rev-vdW-DF2_zero_point_change_to_the_top_eV": -0.18, "rev-vdW-DF2_prefactor_over_the_top_at_300_°C_per_s": "2.8e+12", "log10_rate_constant_per_s": {"rev-vdW-DF2": [10.0, 10.5, 10.8], "r²SCAN+rVV10": [9.1, 9.7, 10.2], "optB88-vdW": [9.9, 10.3, 10.7], "RPBE": [8.8, 9.4, 9.9], "range": [1.2, 1.1, 0.9], "range_without_RPBE": [0.9, 0.8, 0.6]}}, "backward": {"rev-vdW-DF2_zero_point_change_to_the_top_eV": -0.06, "rev-vdW-DF2_prefactor_over_the_top_at_300_°C_per_s": "1.0e+13", "log10_rate_constant_per_s": {"rev-vdW-DF2": [-3.3, -0.4, 1.7], "r²SCAN+rVV10": [-4.1, -1.1, 1.1], "optB88-vdW": [-3.8, -0.8, 1.3], "RPBE": [-3.6, -0.6, 1.4], "range": [0.8, 0.7, 0.6], "range_without_RPBE": [0.8, 0.7, 0.6]}}, "from_the_gas": {"about": "Of an ideal gas that is trapped at every collision, and then either leaves or takes this step, on 15 sites a nm².", "collisions_per_site_and_s_at_10_Pa": [14000.0, 13000.0, 12000.0], "log10_chance_per_collision": {"rev-vdW-DF2": [-0.7, -1.2, -1.5], "r²SCAN+rVV10": [-0.3, -0.8, -1.1], "optB88-vdW": [-0.6, -1.1, -1.4], "RPBE": [-9.3, -8.3, -7.6], "range": [9.0, 7.5, 6.5], "range_without_RPBE": [0.4, 0.4, 0.4]}}}, "in_rev-vdW-DF2": {"apart": {"CH3OH*": "O to 2 Mo", "CH3O*": "O to 2 Mo", "H*": "H to 2 Mo"}, "along_the_path": {"before": {"eV_against_the_top_on_the_structures_mesh": -0.38, "parting_O5–H6_Å": 0.98, "bonded": "O to 2 Mo"}, "top": {"eV_against_the_top_on_the_structures_mesh": 0.0, "parting_O5–H6_Å": 1.25, "bonded": "O to 2 Mo; H to 1 Si"}, "after": {"eV_against_the_top_on_the_structures_mesh": -0.78, "parting_O5–H6_Å": 2.3, "bonded": "O to 2 Mo; H to 1 Si"}}, "at_the_top": {"bonds_to_the_slab_Å": {"O5–Mo(s)": [2.22, 2.22], "H6–Si(s)": [1.8]}, "own_bonds_Å": {"C1–H2": 1.1, "C1–H3": 1.1, "C1–H4": 1.1, "C1–O5": 1.45, "O5–H6": 1.25}, "bader_charge_e": -0.33, "bader_charges_e": {"C1": 0.42, "H2": 0.04, "H3": 0.04, "H4": 0.04, "O5": -1.07, "H6": 0.2}, "work_function_eV": {"clean": 4.92, "with_it": 4.33}, "d_band_centre_of_the_bonded_atoms_when_clean_eV": -0.32, "largest_move_of_a_slab_atom_Å": 0.28, "wavenumbers_cm-1": "1373i 114 129 151 272 326 357 774 929 1083 1127 1217 1393 1424 1428 2940 3028 3032", "structure_Å": "C1 0.00 0.00 2.06; H2 0.81 -0.74 1.98; H3 0.36 0.90 2.58; H4 -0.87 -0.43 2.58; O5 -0.40 0.38 0.72; H6 -1.31 1.21 0.55; Mo(s) 0.86 1.07 -0.97; Mo(s) -1.00 -0.93 -0.97; Si(s) -2.14 1.99 -0.85"}}, "notes": ["No barrier was sought between the gas and its adsorbed state."], "run_times": ["a search for a fragment's poses with the learned potential PET-MAD (60 atoms): 260 s on 16 vCPUs (AMD EPYC).", "a search for a step's saddles with the learned potential PET-MAD (60 atoms): 757 s on 16 vCPUs (Intel Xeon).", "rev-vdW-DF2 search for a saddle and its ends in our DFT code, with the learned potential PET-MAD choosing the steps, 2 runs (60 atoms): 301 to 388 s each on 16 vCPUs (AMD EPYC).", "rev-vdW-DF2 relaxation of a slab in our DFT code (54 atoms): 20 s on 16 vCPUs (AMD EPYC).", "rev-vdW-DF2 single point on a slab in our DFT code, with a search for lower electronic states, 3 runs (54 to 60 atoms): 17 to 128 s each on 16 vCPUs (AMD EPYC, Intel Xeon).", "r²SCAN+rVV10 single point on a slab in our DFT code, with a search for lower electronic states, 2 runs (54 to 60 atoms): 51 to 239 s each on 16 vCPUs (AMD EPYC, Intel Xeon).", "optB88-vdW single point on a slab in our DFT code, with a search for lower electronic states, 2 runs (54 to 60 atoms): 37 to 41 s each on 16 vCPUs (AMD EPYC, Intel Xeon).", "RPBE single point on a slab in our DFT code, with a search for lower electronic states, 2 runs (54 to 60 atoms): 41 to 92 s each on 16 vCPUs (Intel Xeon).", "searches for saddles and their ends with a learned potential, and not DFT (60 atoms): 20 s on one shared H100.", "rev-vdW-DF2 force constants of an adsorbate by finite differences in our DFT code (60 atoms): 385 s on 16 vCPUs (AMD EPYC)."]}